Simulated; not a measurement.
{"series": "Me-amd* → CH3NC(CH3)NCH2* + H* (Me-amd is N,N'-dimethylacetamidinate, C4H9N2) on Ru(10-15)", "what_changes": "the layer that covers the face", "about": "These values are gathered from the members' own records, and the series may have further members that aren't given here. A pair of members is compared in the methods that have both. The methods disagree on it if two put it in opposite orders, each by more than any stated margin, and it's otherwise too close to tell if one is within that margin. Signs are counted likewise. A percentage is null where the mean size is within the margin. Agreement between methods doesn't show that they're right.", "quantities": [{"quantity": "the top above the reactants, in eV", "methods_and_checks": ["Plane-wave PAW DFT. rev-vdW-DF2 made the structures and vibrations, from starts that learned potentials proposed, and r²SCAN+rVV10, optB88-vdW and RPBE are single points on those structures. optB88-vdW is close kin to rev-vdW-DF2, so their agreement shows little. RPBE has no dispersion, so it binds large fragments too weakly, to the slab and to each other. A star marks what is adsorbed. Energies are electronic, with no zero-point energy unless they say so. PET-MAD ran with D3 dispersion. A covered cell keeps its whole layer, and no barrier to getting through that is counted. Against 15 barriers of small molecules on Ru, Rh, Ir and NiAl, derived from measurements (three are those of functionals that match molecular beams, one of them RPBE), the mean absolute error was 0.41 eV (46% of the mean size) in rev-vdW-DF2, 0.50 (55%) in r²SCAN+rVV10, 0.35 (39%) in optB88-vdW and 0.16 (18%) in RPBE. On average rev-vdW-DF2 put the 7 from the gas 0.56 eV (77%) too low, the 5 splittings on the surface 0.29 eV (31%) too low and the 3 recombinations 0.28 eV (22%) too high. In rev-vdW-DF2, 29 differences between them of over 0.2 eV (0.87 on average) were 58% off, and 86% had the right sign. So rev-vdW-DF2 missed our pass mark (0.2 eV and 25%, with differences under 50% off and 85% right in sign). RPBE met it. Trends between faces are barely tested. No measured case had a halogen, a precursor or a large ligand, or was on Mo or a silicide. That check is of clean faces. Among spectators only two values were checked, water's binding among O on Ru and CO's barrier to burning among O on Rh (with 0.44 of a layer, against the measured 0.5), and the mean absolute error was 0.18 eV (20% of the mean size) in rev-vdW-DF2, 0.33 (37%) in r²SCAN+rVV10, 0.18 (21%) in optB88-vdW and 0.27 (30%) in RPBE. These are too few for a pass."], "members": [{"member": "none", "rev-vdW-DF2": 0.67, "r²SCAN+rVV10": 0.7, "optB88-vdW": 0.77, "RPBE": 0.85}, {"member": "O*, 4 in the cell, or 3.0 a nm²", "rev-vdW-DF2": 0.56, "r²SCAN+rVV10": 0.59, "optB88-vdW": 0.67, "RPBE": 0.58}, {"member": "Si*, 24 in the cell, or 17.7 a nm²", "note": "Its own record lists doubts. ", "rev-vdW-DF2": 1.78, "r²SCAN+rVV10": 1.7, "optB88-vdW": 1.72, "RPBE": 1.78}, {"member": "B*, 32 in the cell, or 23.6 a nm²", "note": "Its own record lists doubts. ", "rev-vdW-DF2": 1.28, "r²SCAN+rVV10": 1.3, "optB88-vdW": 1.48, "RPBE": 1.57}], "agreement": {"margin": 0.05, "all methods but RPBE": {"on_each_member's_sign": {"agree": 4, "disagree": 0}, "on_each_pair's_order": {"agree": 6, "disagree": 0}}, "all methods": {"on_each_member's_sign": {"agree": 4, "disagree": 0}, "on_each_pair's_order": {"agree": 6, "disagree": 0}}, "r²SCAN+rVV10 against rev-vdW-DF2": {"on_each_member's_sign": {"agree": 4, "disagree": 0}, "on_each_pair's_order": {"agree": 6, "disagree": 0}, "mean_difference": 0.0, "mean_absolute_difference_as_percent_of_the_mean_size": 3.7, "mean_absolute_difference_in_changes_between_members_as_percent_of_their_mean_size": 8.0}, "optB88-vdW against rev-vdW-DF2": {"on_each_member's_sign": {"agree": 4, "disagree": 0}, "on_each_pair's_order": {"agree": 6, "disagree": 0}, "mean_difference": 0.0875, "mean_absolute_difference_as_percent_of_the_mean_size": 11.0, "mean_absolute_difference_in_changes_between_members_as_percent_of_their_mean_size": 18.5}, "RPBE against rev-vdW-DF2": {"on_each_member's_sign": {"agree": 4, "disagree": 0}, "on_each_pair's_order": {"agree": 6, "disagree": 0}, "mean_difference": 0.122, "mean_absolute_difference_as_percent_of_the_mean_size": 11.4, "mean_absolute_difference_in_changes_between_members_as_percent_of_their_mean_size": 24.1}}}]}